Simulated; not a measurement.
{"formula": "BaAuF4", "space_group": "I4/mcm", "property": "refractive index and optical absorption", "method": {"name": "r²SCAN by independent particles, moved to HSE06's gap, without excitons, local fields, phonons or spin–orbit coupling", "program": "dft", "known_error": "We have no test on magnets, and in our tests on 54 other crystals with direct gaps over 1.2 eV, it missed the refractive index measured below the gap by 3% on average."}, "notes": ["Spin–orbit coupling, which is left out, narrows the band gap by an estimated 0.13 eV, and may move the onsets by as much.", "The onsets share the error of HSE06's gap. We have no test on such magnets, and in our tests on 44 magnetic insulators of 3d metals HSE06 missed the measured gap by 0.7 eV on average.", "The remaining notes are on the crystal's structure and ground state.", "With spin–orbit coupling a gap in r²SCAN is usually too narrow, so it needn't be nearer the real one than the gap without.", "r²SCAN can choose the wrong magnetic order, or give one to a crystal that really has none."], "caution": "Some of these results are doubtful; see the notes after them.", "structure": {"cell": {"a": 6.178, "c": 11.395}, "sites": [["Ba", "4a", 0, 0, 0.25], ["Au", "4d", 0, 0.5, 0], ["F", "16l", 0.1732, 0.6732, 0.1288]], "relaxed_in": "r²SCAN", "starting_structure": "a calculated one from the Alexandria database"}, "values": {"refractive_index_at_long_wavelengths": 1.62, "electronic_permittivity": 2.62, "refractive_index_at_589_nm": 1.65, "refractive_index_at_589_nm_by_polarisation": {"across c": 1.63, "along c": 1.69}, "birefringence_at_long_wavelengths": 0.045, "birefringence_at_589_nm": 0.061, "abbe_number": 22, "onset_of_direct_absorption_at_1_per_μm_eV": 3.07, "onset_above_band_gap_eV": 0.09, "onset_of_direct_absorption_at_10_per_μm_eV": 3.07, "direct_absorption_at_589_nm_per_μm": 0, "efficiency_of_an_ideal_solar_cell_0.5_μm_thick_by_direct_absorption_percent": 0.8}, "ground_state": {"method": "r²SCAN", "program": "dft", "energy_above_hull_meV_per_atom": 71, "magnetic_order": "antiferromagnetic"}, "notes_on_the_results": {"notes": ["Every transition is moved up by 1.55 eV, which makes the least direct gap 3.07 eV, as in HSE06. The band gap in HSE06 is 2.99 eV, and without phonons nothing is absorbed between the two.", "The transition across r²SCAN's least direct gap is weak: its Kane energy 2|p|²/m is 0.03 eV, as a mean over polarisations (0.00 across c and 0.09 along c). Several states lie at each end, and the Kane energy is summed over those at one end. No transition at that point up to 3.0 eV higher has a mean Kane energy of 1 eV. But absorption is strong just above that gap, so the transition across the least direct gap doesn't describe the edge.", "Up to 10 eV, the mean ε₂, smoothed by 0.1 eV, has a peak of 3.3 at 7.2 eV.", "Sunlight (AM1.5G) offers 1.9 mA/cm² above the band gap of 2.99 eV, of which a film 500 nm thick on a mirror, with no reflection at its front, absorbs 0.3 by direct transitions. With only the radiative loss of a perfect absorber with that gap, a film's efficiency would be 0.8%. That is as uncertain as the absorption near the edge.", "The shift exceeds the gap that it corrects, so the strength of the absorption near the edge is uncertain. Where that absorption is strong, the index is uncertain too, even at long wavelengths. In a magnet one shift for all transitions is crude, and those within an ion's own shell, which colour many such crystals, are missing. If p, d or f levels of Au form a band edge, spin–orbit coupling mixes them, which can brighten a weak or forbidden transition, though not one that parity forbids.", "The remaining notes are on the crystal's structure and ground state.", "Without a U, the gap in r²SCAN of a compound with moments on an open d shell can be several times too narrow."]}, "run_times": {"this_property": ["HSE06 single point with band energies (24 atoms, 18 k-points, bands at 5 k-points, spin-polarised): 49 s on 16 vCPUs (AMD EPYC).", "r²SCAN single point with independent-particle optics (24 atoms, 100 k-points, 50-point k-mesh for the optics, 220 bands, k·p interpolation between the k-points, spin-polarised): 46 s on 16 vCPUs (AMD EPYC).", "r²SCAN single point with independent-particle optics (24 atoms, 100 k-points, 1 k-point for the optics, 57 empty bands, spin-polarised): 30 s on 16 vCPUs (AMD EPYC).", "Together these used 33 vCPU-minutes."]}}